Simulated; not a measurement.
{"formula": "SbNSe", "space_group": "P2_1/c", "property": "relaxed structure and formation energy", "method": {"name": "r²SCAN+rVV10", "program": "dft", "known_error": "On layered crystals in our tests, it missed measured formation enthalpies by 0.08 eV per atom and volumes by 1.9% on average. Its competing phases and elements may have used any of our builds. Put on one zero, their energies agreed within 0.13 meV per atom in nine of ten, but about one magnetic run in fifty ended in another state."}, "notes": ["The values with spin–orbit coupling rest on a further run, with no atom moved. All the others leave it out.", "The hull is built from a list of measured and predicted phases of these elements, in the same method. Most of those were relaxed by a learned potential and then loosely by DFT, which in a few left the potential's cell as it was.", "The formation energy is relative to rhombohedral Sb, N₂ molecules and trigonal Se.", "Our list of phases has no other structure of this formula, so none was compared.", "The gap in r²SCAN+rVV10 is typically 20 to 30% too narrow, by our tests.", "With spin–orbit coupling a gap in r²SCAN+rVV10 is usually too narrow, so it needn't be nearer the real one than the gap without."], "values": {"formation_energy_eV_per_atom": -0.086, "energy_above_hull_meV_per_atom": 90, "cohesive_energy_eV_per_atom": 3.52, "band_gap_eV": 1.37, "gap_is_direct": false, "least_direct_gap_eV": 1.75, "density_g_per_cm3": 3.71, "volume_Å3_per_atom": 32.07, "magnetic_order": "none", "formation_energy_with_spin_orbit_eV_per_atom": -0.083, "band_gap_with_spin_orbit_eV": 1.27, "least_direct_gap_with_spin_orbit_eV": 1.72, "dimensions_of_bonding": 2, "is_polar": false, "nearest_neighbours_Å": {"N–N": 1.09, "Sb–Se": 2.56}, "neighbours": {"Sb": "2 Se at 2.56 and 2.63 Å (99° apart) and 1 Sb at 2.91 Å [2 more Se at 3.68 to 3.73 Å]", "N": "1 N at 1.09 Å", "Se": "2 Sb at 2.56 and 2.63 Å (103° apart)"}, "lowest_mixture_of_other_formulas": [{"formula": "Sb2Se3", "space_group": "Pnma", "share_of_atoms": 0.556, "formation_energy_eV_per_atom": -0.289, "structure_is_from": "the Materials Project"}, {"formula": "N2", "space_group": "P4_2/mnm", "share_of_atoms": 0.333, "formation_energy_eV_per_atom": -0.047, "structure_is_from": "the Materials Project"}, {"formula": "Sb", "share_of_atoms": 0.111}], "energy_above_that_mixture_meV_per_atom": 90}, "structure": {"cell": {"a": 8.624, "b": 5.046, "c": 8.933, "beta": 98.01}, "sites": [["Sb", "4e", 0.0934, 0.1711, 0.4165], ["N", "4e", 0.4947, 0.1062, 0.0108], ["Se", "4e", 0.171, 0.6919, 0.7288]], "relaxed_in": "r²SCAN+rVV10", "before_relaxation": {"source": "a calculated one from the Open Quantum Materials Database", "space_group": "P2_1/c", "cell": {"a": 9.582, "b": 4.994, "c": 8.978, "beta": 98.46}, "sites": [["Sb", "4e", 0.0868, 0.1753, 0.419], ["N", "4e", 0.4841, 0.0983, 0.0222], ["Se", "4e", 0.1553, 0.688, 0.7262]]}}, "notes_on_the_results": {"notes": ["DFT reaches this structure both by itself and after a learned potential has taken the relaxation's first steps. No distortion of lower symmetry was looked for, except any that an order of spins or orbitals brings, so the crystal may be unstable against one.", "The strongest bonds, judged by their lengths, form layers and separate N₂ groups, and the shortest contact between those is N–Se at 3.59 Å.", "No moments survive from a start with parallel spins.", "The band gap is indirect, from the zone-boundary point k = (0, 0.5, 0.5) to Γ. The least direct gap lies at a point near k = (0.5, 0.26, 0). Here k is in the reciprocal axes of the conventional cell."]}, "run_times": {"relaxation_and_ground_state": ["The learned potential PET-MAD, first guess at the structure, which DFT may not use (12 atoms): 19 s on 4 vCPUs (AMD EPYC).", "r²SCAN+rVV10 single point, 3 runs (12 atoms): from 7 s (18 k-points) to 18 s (24 k-points, spin-polarised) on 4 vCPUs (AMD EPYC), summing to 39 s.", "r²SCAN+rVV10 relaxation, 5 runs (12 atoms): from 5 s (18 k-points, 2 steps) to 30 s (120 k-points, 10 steps) on 16 vCPUs (AMD EPYC), summing to 78 s.", "r²SCAN+rVV10 single point with band energies, 2 runs (12 atoms, 24 k-points): 10 s (bands at 69 k-points) and 12 s (bands at 35 k-points) on 16 vCPUs (AMD EPYC).", "r²SCAN+rVV10 single point with band energies, 4 runs (12 atoms, 24 k-points): from 8 s (bands at 6 k-points) to 11 s (bands at 19 k-points) on 4 vCPUs (AMD EPYC), summing to 38 s.", "r²SCAN+rVV10+SOC single point with band energies, 2 runs (12 atoms, 18 k-points): 11 s (with a search for the band edges over many further k-points) and 12 s (bands at 14 k-points) on 16 vCPUs (AMD EPYC).", "Together these used 39 vCPU-minutes."]}}